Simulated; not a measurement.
{"formula": "Cr2Ni6Pt", "space_group": "C2/m", "property": "altermagnetism and spin splitting", "method": {"name": "r²SCAN", "program": "dft", "known_error": "Its classing of a given order agreed with a second analysis for all 137 antiferromagnets in our tests, so it is as sure as the calculated order and structure."}, "notes": ["The values leave out spin–orbit coupling.", "The remaining notes are on the crystal's structure and ground state.", "r²SCAN puts the magnetic metals Cr, Fe and Co too low in energy beside many of their compounds, so one that has been made can seem unstable, most of all where that element is among its competing phases.", "r²SCAN can give a metal moments that are too large, or that the real one lacks, and can choose the wrong order."], "values": {"is_altermagnet": false, "largest_spin_moment_within_a_sphere_μB": 2.53}, "structure": {"cell": {"a": 8.051, "b": 3.582, "c": 7.6, "beta": 108.75}, "sites": [["Cr", "4i", 0.324, 0, 0.7667], ["Ni", "4i", 0.0026, 0, 0.3409], ["Ni", "4i", 0.3369, 0, 0.4498], ["Ni", "4i", 0.3346, 0, 0.1196], ["Pt", "2a", 0, 0, 0]], "relaxed_in": "r²SCAN", "starting_structure": "a calculated one from the Alexandria database"}, "ground_state": {"method": "r²SCAN", "program": "dft", "energy_above_hull_meV_per_atom": 79, "magnetic_order": "antiferromagnetic"}, "notes_on_the_results": {"notes": ["In the calculated order, spins are parallel out to 3.76 Å, and opposed in all of the Cr–Cr pairs at 4.24 Å and in all at 4.41 Å. The real crystal's pattern can be another.", "It isn't an altermagnet, since a translation takes one spin's atoms to the other's, which makes the two spins' bands the same at every k-point. None of the orders that were searched is one."]}}